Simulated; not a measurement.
{"formula": "RbUMoO6", "space_group": "Imma", "property": "magnetic ground state among collinear orders", "method": {"name": "r²SCAN+U (U = 1 eV on uranium and 2.7 eV on Mo)", "program": "dft", "known_error": "On oxides and halides of Ce and uranium we have tested it on only two measured magnets, which are too few to give its error."}, "notes": ["The moments are spins alone, and a site's is that within a sphere whose radius is about 0.4 of its atom's shortest bond. That holds only a third to three quarters of a 4d or 5d ion's spin.", "A label such as O1 counts that element's sites, in the structure's order.", "The values with spin–orbit coupling rest on a further run, with no atom moved and the spins started along c. All the others leave it out.", "The ground state's two gaps alone don't show whether spin–orbit coupling has inverted the bands.", "The gap in r²SCAN+U may be too narrow, but a U on Mo or W can also open a gap in a crystal that is really a metal.", "A U can give moments to a compound with one d electron that really has none, as it does the metal SrVO₃, and VO₂, whose ions really pair."], "caution": "Some of these results are doubtful; see the notes after them.", "values": {"magnetic_order": "ferromagnetic", "kind_of_order_is_decided_in_this_method": false, "net_moment_μB_per_formula_unit": 1.0, "magnetisation_T": 0.076, "site_moments_μB": {"U": 0.13, "Mo": 0.51, "O1": -0.05}, "with_spin_orbit": {"sizes_of_spin_moments_μB": {"Mo": 0.51}, "net_spin_moment_μB_per_formula_unit": 0.99}, "without_it_on_the_same_k_points": {"sizes_of_spin_moments_μB": {"Mo": 0.51}, "net_spin_moment_μB_per_formula_unit": 1.0}, "list_of_orders": [{"order": "parallel spins", "energy_meV_per_magnetic_atom": 0}, {"order": "spins opposed in none of the Mo–Mo pairs at 3.65 Å and half at 6.64 Å", "energy_meV_per_magnetic_atom": 3.2}, {"order": "spins opposed in half of the Mo–Mo pairs at 3.65 Å and half at 6.64 Å", "energy_meV_per_magnetic_atom": 7.3}, {"order": "spins opposed in none of the Mo–Mo pairs at 3.65 Å and all at 6.64 Å", "energy_meV_per_magnetic_atom": 7.9}, {"order": "spins opposed in all of the Mo–Mo pairs at 3.65 Å and all at 6.64 Å", "energy_meV_per_magnetic_atom": 9.2}]}, "structure": {"cell": {"a": 7.291, "b": 7.845, "c": 10.712}, "sites": [["Rb", "4e", 0, 0.25, 0.6215], ["U", "4a", 0, 0, 0], ["Mo", "4c", 0.25, 0.25, 0.25], ["O", "4e", 0, 0.25, 0.3005], ["O", "4e", 0, 0.25, 0.9239], ["O", "16j", 0.2002, 0.0692, 0.1258]], "relaxed_in": "r²SCAN+U (U = 1 eV on uranium and 2.7 eV on Mo)", "starting_structure": "a calculated one from the Alexandria database"}, "ground_state": {"method": "r²SCAN+U", "program": "dft", "energy_above_hull_meV_per_atom": 105}, "notes_on_the_results": {"notes": ["By their coarse meshes of k-points, the list's energies can be several meV off.", "The magnetic order is undecided, since the lowest states are too close to rank with confidence. One of them has opposed spins and no net moment, and the values are for another. The pairs that O bridges at over 140° are Mo–O–Mo at 3.65 Å (147°).", "This is the lowest state found from nine collinear starts. The list's distances and energies, per Mo, are from rougher runs with fewer k-points, on the structure relaxed from parallel spins. With the full k-points, and relaxed only where that promised a gain, the best other state lies 3.2 meV per Mo higher. The gap depends on the order: in r²SCAN+U and on the same k-points, another state, with opposed spins and no net moment, has a gap of 0.32 eV. The list leaves out further states, from +9.0 up.", "The electrons with a U may settle in several states, and this is the lowest that a search found in this cell."]}}